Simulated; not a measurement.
{"material": "amorphous SiO₂/largely crystalline HfO₂ with an oxide layer of 75% Al and 25% Li", "family": "dipole layers between amorphous silica and largely crystalline hafnia", "design": {"dopant": "Al", "codopant": "Li", "share": 25}, "added_cations_1e14_per_cm2": {"Al": 5.44, "Li": 1.81}, "method": "Learned potentials made this structure. NEP89 quenched the two films, and PET-MAD relaxed them, and then, with every mass set to 25 u, melted the middle of the stack at 5000 K, held it at 3200 K for 4.5 ps, cooled it to 1400 K in 9 ps and then to 100 K, and relaxed it. r²SCAN at 500 eV (PAW, Γ point, dipole correction) then relaxed it for up to 12 steps, towards 0.12 eV/Å. Atoms tagged 0 stayed where the potentials put them, and those tagged 2 moved as one body. The undoped stacks' and crystalline oxides' values were calculated beforehand in the DFT code, with the same PAW files. A threshold shift is the vacuum step of a blank, which is the same stack with a layer of HfO₂, less this stack's.", "check_against_measurements": "This method missed its check: for six elements, differences between mean shifts were 0.32 V off, where 0.25 was allowed and predicting no change gives 0.44. That supports a large change's direction, and not its size. The other quantities are unchecked. Measured with Al alone, in other stacks: +40 mV for each 10¹⁴/cm² (Suarez-Segovia et al., IEEE Electron Device Letters), and +0.12 V for 0.56 nm of its oxide (Zheng et al., IEEE Transactions on Electron Devices, 2022). No measured shift was compared for Li.", "limits": "There is no silicon channel, gate metal or fixed charge, and the layer was put at the interface by hand. The potentials have no explicit long-range electrostatics. PET-MAD's energies favour large dipoles more than r²SCAN's do, so it probably exaggerates differences between layers. The slab's free faces can set its gap. The melt's height is fixed by an assumed volume for each oxide, which the added thickness mostly repeats.", "note": "This is one small glass. Its step scatters from glass to glass by 0.6 to 1.2 V, depending on the layer, so only the mean of many is a prediction. A state's shares are as the DFT code divides it among the atoms, and another division would give other shares.", "zero_of_the_shifts": "The blank only adds HfO₂ to HfO₂, which should shift nothing, yet its vacuum step lies 0.26 ± 0.05 V from that of the stack with no layer, for an unknown cause. So the zero of these shifts is unsure by about that much, and those from the blank were mostly more negative than the measured ones.", "threshold_shift_of_all_cells_V": {"mean": -0.305, "standard_error": 0.081, "cells": 128, "mean_from_the_stack_with_no_layer": -0.041}, "r2SCAN": {"vacuum_step_hafnia_less_silica_eV": -0.633, "slab_gap_eV": 4.151, "highest_filled_state_shares": {"O": 0.94, "Si": 0.0, "Hf": 0.04, "Li": 0.0, "Al": 0.02}, "lowest_empty_state_shares": {"O": 0.4, "Si": 0.0, "Hf": 0.59, "Li": 0.0, "Al": 0.01}, "threshold_shift_V": -0.756, "largest_force_left_eV_per_angstrom": 0.093, "dopants": {"Al": {"effective_coordination_number": 4.12, "oxygen_bond_angstrom": 1.786, "share_of_its_oxygens_on_Si": 0.3, "share_of_its_oxygens_on_Hf": 0.7}, "Li": {"effective_coordination_number": 2.81, "oxygen_bond_angstrom": 1.904, "share_of_its_oxygens_on_Si": 0.67, "share_of_its_oxygens_on_Hf": 0.33}}, "Si_O_Si_bridges": 44, "oxygens_on_one_Si": 8, "O_O_bonds": 0}, "structure_from_the_learned_potentials": {"cell_angstrom": [10.5, 10.5, 28.0], "elements": "O O O Si O O Si Si O O O O O O Si O O Si Si O O O Si O O Si Si Si Si O O O Si Si O O O O O O O O O Si O Si O O O O O O Si Si Si O Si O Si O Si O O Si O Si Si O O O O O O O Hf O O O Hf O O O Hf O O O O Hf Hf Hf O Hf Hf Hf O Hf Hf O Hf O Hf Hf O O O Hf Hf O O O O O Hf O O O Hf O O O Hf Hf O Hf O Hf Hf O O O O O O O O O Hf O O O O O O O O O O Li O Al Al O Al Li O O O O O Al Al Al", "tags": "001010111011001110000110000011110101011110001100110011000111111100001100212122211211121222112121112111212212211112122212222121111112221122221212111111111111111111", "positions_angstrom": [[1.993, 1.491, 8.759], [4.124, 2.274, 7.362], [0.084, 8.345, 15.946], [9.264, 4.665, 5.838], [8.62, 8.677, 9.852], [5.684, 2.677, 5.331], [4.802, 9.932, 9.378], [3.762, 3.933, 11.092], [8.312, 0.567, 10.313], [8.797, 4.752, 7.393], [7.426, 8.649, 12.309], [0.839, 5.835, 9.764], [2.145, 7.383, 7.822], [10.11, 0.345, 8.515], [6.549, 5.25, 10.709], [2.541, 9.253, 12.089], [3.527, 3.596, 9.544], [0.971, 0.713, 7.752], [4.201, 2.12, 5.757], [4.209, 0.537, 5.394], [8.827, 8.846, 5.848], [4.038, 2.567, 11.919], [8.76, 10.128, 9.086], [0.707, 1.694, 6.469], [6.186, 9.282, 5.827], [2.077, 8.446, 6.59], [9.853, 7.606, 6.158], [4.667, 9.713, 6.215], [5.061, 1.383, 11.464], [2.902, 6.915, 10.941], [7.588, 4.7, 11.846], [6.754, 4.704, 9.178], [0.854, 7.152, 8.787], [8.577, 3.851, 12.843], [7.365, 2.613, 7.462], [5.037, 4.922, 11.207], [4.688, 10.034, 7.804], [3.502, 9.098, 9.71], [0.795, 6.612, 12.441], [1.016, 8.38, 9.913], [4.916, 0.081, 12.421], [10.065, 7.369, 7.784], [2.804, 2.816, 5.184], [7.881, 3.848, 8.379], [4.692, 0.933, 9.956], [8.061, 2.049, 10.814], [1.689, 9.894, 7.194], [1.978, 3.761, 7.46], [9.997, 4.527, 13.099], [6.818, 6.82, 10.595], [3.549, 8.567, 5.914], [7.71, 10.076, 7.851], [3.675, 9.747, 13.155], [1.617, 5.97, 11.236], [2.926, 2.761, 8.329], [8.186, 3.61, 5.165], [1.425, 3.113, 6.075], [6.091, 9.233, 10.041], [7.938, 8.403, 13.821], [8.724, 9.778, 14.294], [7.262, 8.353, 10.717], [7.849, 3.78, 14.295], [6.514, 2.098, 11.328], [2.456, 8.459, 10.702], [9.304, 6.249, 5.421], [7.235, 2.443, 5.839], [7.643, 9.903, 6.24], [7.726, 0.898, 5.549], [8.573, 3.069, 9.646], [2.327, 4.529, 11.654], [0.268, 4.088, 5.505], [0.856, 7.983, 5.606], [8.233, 4.996, 22.782], [5.741, 6.991, 17.674], [1.688, 3.243, 22.406], [4.189, 1.473, 19.065], [8.23, 1.497, 22.778], [0.217, 10.244, 21.021], [9.603, 8.494, 21.308], [4.031, 3.314, 17.044], [6.75, 8.641, 19.329], [0.215, 3.246, 21.019], [2.364, 1.536, 15.354], [9.335, 1.479, 19.18], [2.413, 3.34, 14.501], [2.94, 10.251, 20.823], [3.838, 8.585, 19.326], [1.689, 10.244, 22.409], [1.689, 6.743, 22.402], [6.94, 6.744, 22.41], [1.621, 4.859, 18.106], [3.112, 6.909, 18.487], [4.355, 8.496, 21.305], [2.893, 10.206, 18.512], [2.983, 8.496, 22.775], [7.765, 10.19, 18.789], [5.426, 1.543, 17.306], [2.876, 0.396, 13.925], [6.936, 3.243, 22.407], [8.892, 2.408, 12.16], [8.063, 3.275, 18.676], [7.557, 6.949, 18.806], [0.54, 1.495, 22.835], [6.912, 4.979, 18.751], [2.983, 4.993, 22.773], [9.603, 1.494, 21.307], [2.082, 4.63, 16.004], [5.792, 8.498, 22.835], [5.465, 3.243, 21.017], [8.842, 10.307, 16.857], [9.077, 2.741, 16.899], [1.64, 1.527, 18.997], [2.768, 3.154, 18.697], [2.942, 6.746, 20.819], [5.708, 5.848, 15.418], [5.468, 6.746, 21.02], [4.35, 1.493, 21.307], [0.542, 4.997, 22.832], [6.214, 10.132, 17.204], [8.191, 10.244, 20.824], [6.938, 10.244, 22.407], [9.601, 4.995, 21.308], [8.233, 8.494, 22.78], [5.382, 4.997, 17.252], [0.542, 8.492, 22.833], [4.84, 7.704, 15.834], [0.115, 1.346, 17.633], [1.466, 2.769, 16.887], [9.309, 8.726, 19.101], [0.959, 9.938, 17.916], [3.5, 6.004, 16.555], [8.19, 6.744, 20.824], [0.218, 6.744, 21.013], [5.791, 4.994, 22.832], [6.601, 3.348, 16.9], [9.573, 4.687, 19.208], [4.354, 4.994, 21.303], [5.789, 1.494, 22.833], [2.936, 3.24, 20.82], [2.982, 1.496, 22.783], [4.089, 5.039, 19.069], [8.187, 3.248, 20.823], [1.128, 7.246, 18.445], [5.469, 10.245, 21.014], [6.784, 8.56, 15.032], [4.21, 8.572, 14.114], [9.222, 6.726, 17.627], [1.256, 3.677, 13.029], [3.57, 0.677, 16.742], [7.767, 2.754, 15.685], [10.304, 6.146, 13.806], [0.487, 0.81, 15.53], [10.041, 9.846, 15.454], [7.253, 5.641, 14.508], [3.39, 8.465, 17.036], [0.661, 5.633, 15.253], [8.716, 6.984, 13.94], [6.82, 1.306, 15.42], [6.83, 1.603, 18.786], [7.322, 10.16, 15.773], [10.441, 8.363, 17.701], [0.085, 5.778, 18.296]]}, "structure_after_r2SCAN": {"cell_angstrom": [10.5, 10.5, 28.0], "elements": "O O O Si O O Si Si O O O O O O Si O O Si Si O O O Si O O Si Si Si Si O O O Si Si O O O O O O O O O Si O Si O O O O O O Si Si Si O Si O Si O Si O O Si O Si Si O O O O O O O Hf O O O Hf O O O Hf O O O O Hf Hf Hf O Hf Hf Hf O Hf Hf O Hf O Hf Hf O O O Hf Hf O O O O O Hf O O O Hf O O O Hf Hf O Hf O Hf Hf O O O O O O O O O Hf O O O O O O O O O O Li O Al Al O Al Li O O O O O Al Al Al", "tags": "001010111011001110000110000011110101011110001100110011000111111100001100212122211211121222112121112111212212211112122212222121111112221122221212111111111111111111", "positions_angstrom": [[1.993, 1.491, 8.759], [4.124, 2.274, 7.362], [-0.032, 8.734, 15.818], [9.264, 4.665, 5.838], [8.592, 8.747, 9.883], [5.684, 2.677, 5.331], [4.755, 10.037, 9.376], [3.726, 4.053, 11.062], [8.348, 0.651, 10.327], [8.797, 4.752, 7.393], [7.275, 8.759, 12.269], [0.839, 5.88, 9.8], [2.145, 7.383, 7.822], [10.11, 0.345, 8.515], [6.495, 5.365, 10.594], [2.387, 9.473, 12.017], [3.471, 3.645, 9.535], [0.971, 0.713, 7.752], [4.201, 2.12, 5.757], [4.209, 0.537, 5.394], [8.827, 8.846, 5.848], [4.043, 2.712, 11.905], [8.746, 10.181, 9.1], [0.707, 1.694, 6.469], [6.186, 9.282, 5.827], [2.077, 8.446, 6.59], [9.853, 7.606, 6.158], [4.667, 9.713, 6.215], [5.022, 1.511, 11.416], [2.866, 7.068, 10.984], [7.554, 4.843, 11.709], [6.724, 4.731, 9.106], [0.854, 7.152, 8.787], [8.501, 4.051, 12.774], [7.365, 2.613, 7.462], [4.989, 5.056, 11.109], [4.688, 10.034, 7.804], [3.464, 9.197, 9.715], [0.758, 6.772, 12.44], [0.976, 8.429, 9.862], [4.819, 0.224, 12.372], [10.065, 7.369, 7.784], [2.804, 2.816, 5.184], [7.881, 3.848, 8.379], [4.626, 1.057, 9.911], [8.059, 2.128, 10.828], [1.689, 9.894, 7.194], [1.978, 3.761, 7.46], [9.906, 4.751, 13.045], [6.728, 6.937, 10.462], [3.549, 8.567, 5.914], [7.71, 10.076, 7.851], [3.513, 9.989, 13.086], [1.6, 6.101, 11.269], [2.926, 2.761, 8.329], [8.186, 3.61, 5.165], [1.425, 3.113, 6.075], [6.066, 9.392, 10.028], [7.822, 8.654, 13.783], [8.576, 10.073, 14.162], [7.192, 8.452, 10.683], [7.712, 4.075, 14.186], [6.497, 2.168, 11.275], [2.384, 8.591, 10.684], [9.304, 6.249, 5.421], [7.235, 2.443, 5.839], [7.643, 9.903, 6.24], [7.726, 0.898, 5.549], [8.591, 3.127, 9.65], [2.317, 4.664, 11.657], [0.268, 4.088, 5.505], [0.856, 7.983, 5.606], [8.086, 5.408, 22.664], [5.614, 7.369, 17.575], [1.542, 3.655, 22.288], [4.045, 1.86, 18.948], [8.084, 1.908, 22.66], [0.07, 10.656, 20.902], [9.457, 8.905, 21.189], [3.911, 3.706, 16.951], [6.614, 9.032, 19.216], [0.068, 3.657, 20.901], [2.218, 1.843, 15.231], [9.197, 1.879, 19.062], [2.306, 3.647, 14.4], [2.793, 10.663, 20.705], [3.684, 8.979, 19.212], [1.542, 10.656, 22.29], [1.543, 7.154, 22.284], [6.793, 7.155, 22.292], [1.484, 5.212, 17.985], [2.957, 7.292, 18.386], [4.209, 8.908, 21.186], [2.753, 10.595, 18.404], [2.837, 8.908, 22.656], [7.622, 10.576, 18.678], [5.299, 1.92, 17.198], [2.735, 0.686, 13.802], [6.789, 3.655, 22.288], [8.841, 2.568, 12.18], [7.935, 3.661, 18.566], [7.43, 7.343, 18.692], [0.394, 1.907, 22.716], [6.786, 5.364, 18.642], [2.837, 5.405, 22.654], [9.456, 1.906, 21.189], [1.997, 4.944, 15.909], [5.645, 8.909, 22.716], [5.318, 3.655, 20.898], [8.688, 10.672, 16.719], [8.952, 3.106, 16.789], [1.488, 1.912, 18.906], [2.637, 3.526, 18.6], [2.795, 7.157, 20.7], [5.583, 6.169, 15.333], [5.321, 7.157, 20.902], [4.204, 1.905, 21.188], [0.396, 5.408, 22.714], [6.061, 10.503, 17.088], [8.044, 10.656, 20.705], [6.792, 10.656, 22.288], [9.454, 5.406, 21.189], [8.087, 8.906, 22.662], [5.262, 5.361, 17.167], [0.396, 8.903, 22.715], [4.693, 8.023, 15.77], [-0.012, 1.721, 17.53], [1.364, 3.106, 16.769], [9.166, 9.12, 18.964], [0.824, 10.315, 17.798], [3.373, 6.371, 16.453], [8.043, 7.156, 20.706], [0.071, 7.155, 20.894], [5.644, 5.406, 22.713], [6.478, 3.711, 16.788], [9.438, 5.086, 19.07], [4.208, 5.406, 21.184], [5.643, 1.905, 22.715], [2.79, 3.651, 20.701], [2.835, 1.907, 22.664], [3.946, 5.431, 18.968], [8.04, 3.659, 20.704], [0.975, 7.612, 18.314], [5.323, 10.657, 20.896], [6.654, 8.87, 14.962], [4.024, 8.816, 14.04], [9.078, 7.119, 17.489], [1.127, 3.874, 12.967], [3.435, 1.06, 16.627], [7.636, 3.084, 15.595], [10.186, 6.378, 13.773], [0.323, 1.184, 15.395], [9.884, 10.218, 15.332], [7.087, 5.904, 14.381], [3.242, 8.824, 16.934], [0.502, 5.911, 15.246], [8.609, 7.235, 13.913], [6.682, 1.652, 15.305], [6.686, 1.989, 18.678], [7.164, 10.502, 15.659], [10.304, 8.739, 17.567], [-0.056, 6.142, 18.105]]}, "run_times": ["melt and quench of 2 cells with the learned potential PET-MAD, 64 runs (162 atoms): 2,732 to 5,122 s each on 4 vCPUs (AMD EPYC, Intel Xeon).", "r²SCAN relaxation, 128 runs (162 atoms): 128 to 1,038 s each on 16 vCPUs (AMD EPYC, Intel Xeon).", "HSE06 single point, 4 runs (162 atoms): 562 to 957 s each on 16 vCPUs (AMD EPYC, Intel Xeon)."]}